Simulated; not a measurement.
{"formula": "SrLu2O4", "space_group": "Pnma", "property": "large polarons", "method": {"name": "r²SCAN, by Fröhlich's model and Feynman's solution of it, from the band masses, the Born charges and the vibrations at Γ", "program": "dft", "known_error": "In our tests on six simple semiconductors and halides, the electrons' coupling lay within 20% of the value that follows from measurements in five (listed by Devreese, arXiv:cond-mat/0004497) and was half of it in CuCl (whose measured phonon we took from memory), and holes, edges of d or f bands and compounds of Pb, Bi or Po weren't tested."}, "notes": ["r²SCAN puts lutetium's filled 4f level too high, which may make the holes too heavy. In our tests on 66 wide-gap oxides of Lu, their conductivity mass in r²SCAN was typically 1.5 times that on HSE06's bands, and in 20 it was over twice that.", "Masses are in electron masses, at the polar phonons' energy from each band edge, and α is the Fröhlich coupling. The model leaves out short-range forces, which can trap a carrier whatever its α.", "The remaining notes are on the crystal's structure and ground state.", "The gap in r²SCAN is typically 20 to 30% too narrow, by our tests."], "caution": "The crystal's structure or ground state is in some doubt; see the notes after the results.", "structure": {"cell": {"a": 9.965, "b": 3.331, "c": 11.73}, "sites": [["Sr", "4c", 0.2462, 0.25, 0.1508], ["Lu", "4c", 0.0739, 0.25, 0.3883], ["Lu", "4c", 0.0786, 0.25, 0.8912], ["O", "4c", 0.0757, 0.25, 0.5762], ["O", "4c", 0.2902, 0.25, 0.8306], ["O", "4c", 0.3776, 0.25, 0.521], ["O", "4c", 0.4816, 0.25, 0.2832]], "relaxed_in": "r²SCAN", "starting_structure": "a calculated one from the Open Quantum Materials Database"}, "values": {"electron_frohlich_coupling": 2.45, "electron_polaron_binding_meV": 163, "electron_polaron_mass_m_e": 1.2, "hole_frohlich_coupling": 5.14, "hole_polaron_binding_meV": 358, "hole_polaron_mass_m_e": null, "mean_longitudinal_polar_phonon_meV": 65}, "ground_state": {"method": "r²SCAN", "program": "dft", "energy_above_hull_meV_per_atom": 0, "magnetic_order": "none"}, "notes_on_the_results": {"notes": ["ε∞ is 3.93 and ε₀ is 17.1, and 1/ε∞ − 1/ε₀, as a mean over directions, is 0.196. The longitudinal polar modes that screen most lie between 52 and 76 meV.", "Electrons, at Γ: the conductivity mass is 0.70, and α uses ⟨√m⟩² = 0.73. Summed over the polar modes, α is 2.45, and with a mean phonon of 64 meV the length √(ħ/2mω) is 9.0 Å. The polaron is bound by 163 meV, and its mass is 1.2.", "Holes, at Γ: the conductivity mass is 3.0, and α uses ⟨√m⟩² = 3.2, over 3 bands. Summed over the polar modes, α is 5.14, and with a mean phonon of 64 meV the length √(ħ/2mω) is 4.3 Å. The polaron is bound by 358 meV, and its mass is 14. The bands' mixing, which is left out, would make the polaron heavier. By direction and band, the masses run from about 0.99 to 14 or more, so one mass stands for them only roughly. So heavy a carrier, with so short a length, may really be a small polaron, which this model doesn't describe. The band is no ellipsoid, and by a rough estimate its warping could change the polaron's mass by over a fifth. So the polaron's mass counts as no value.", "Each band within 0.12 eV of an edge is calculated out to 0.4 Å⁻¹ from it, and interpolated smoothly between the calculated directions. The conductivity mass is from the carriers' mean squared speed in those bands, by Boltzmann's weights. Their kT is set to two fifths of the phonons' energy, so that a parabolic band's current would be carried at that energy.", "For the coupling and the range of masses, a band is taken as a parabola in each direction, which understates α and the polaron's mass where it flattens further out. Where it doesn't reach the phonons' energy, the parabola is fitted where it comes nearest to that, and is rough. In the coupling, a split-off band counts by its Boltzmann factor at 300 K, or is left out if it's over 0.04 eV away and flat in some direction. A polaron's mass is the conductivity mass times the factor that Feynman's whole solution gives for the ellipsoid that best fits its band.", "The remaining notes are on the crystal's structure and ground state.", "Learned potentials relaxed some other structures of this formula and put them higher, and DFT didn't calculate them, so one may still be lower."]}, "run_times": {"this_property": ["r²SCAN DFPT Γ-point phonons, permittivity and Born charges with their ground state (28 atoms, 24 k-points, further k-points of its own for the field's response): 2.2 min on 16 vCPUs (AMD EPYC).", "r²SCAN single point with band energies (28 atoms, 24 k-points, bands at 56 k-points): 20 s on 16 vCPUs (AMD EPYC).", "Together these used 40 vCPU-minutes."]}}